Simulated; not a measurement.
{"formula": "InP", "space_group": "F-43m", "property": "effective masses", "method": {"name": "r²SCAN+rVV10 without spin–orbit coupling or phonons, as the bare bands' conductivity masses, averaged over each edge's carriers at 300 K", "program": "The DFT code and BoltzTraP2 26.3.1", "known_error": "In our tests against HSE06 with spin–orbit coupling, r²SCAN's mean masses were 8% off for the electrons of 12 semiconductors and 13% off for the holes of nine, which were mostly too light."}, "notes": ["The distance to the next band is the least at one k-point, among the states within 0.1 eV of the edge.", "Spin–orbit coupling on its heavy atoms can change the masses markedly.", "Spin–orbit coupling splits a degenerate valence top, and in our tests on nine cubic crystals made the holes' density-of-states mass 1.8 times lighter."], "caution": "The crystal's structure or ground state is in some doubt; see the notes after the results.", "structure": {"cell": {"a": 5.886}, "sites": [["In", "4a", 0, 0, 0], ["P", "4c", 0.25, 0.25, 0.25]], "relaxed_in": "r²SCAN+rVV10", "starting_structure": "a measured one from the Crystallography Open Database"}, "values": {"electron_mass_mₑ": 0.085, "electron_density_of_states_mass_mₑ": 0.08, "effective_density_of_conduction_states_at_300_K_per_cm3": 5.7e+17, "conduction_bottom_at": "Γ", "distance_to_the_next_conduction_band_eV": 3.2, "hole_mass_mₑ": 0.47, "hole_density_of_states_mass_mₑ": 1.5, "effective_density_of_valence_states_at_300_K_per_cm3": 4.5e+19, "valence_top_at": "Γ", "distance_to_the_next_valence_band_eV": 0.0}, "measured": ["The measured electron mass is 0.0788 mₑ, at 4.2 K, by cyclotron resonance (Kobori et al., Physical Review B, 2001).", "The measured hole mass is 0.6 mₑ, for the heavy hole (quoted by the Ioffe Institute's archive of semiconductors).", "Measured: electron mass 0.08 m_e (300 K).", "Measured: electron mass 0.077 m_e (at Γ).", "Measured: hole mass 0.6 m_e (300 K).", "Measured: hole mass 0.56 m_e (300 K).", "Measured: hole mass 0.4 m_e (298 K)."], "ground_state": {"method": "r²SCAN+rVV10", "program": "dft", "energy_above_hull_meV_per_atom": 0, "magnetic_order": "none"}, "notes_on_the_results": {"notes": ["Three bands meet at the valence top.", "The remaining notes are on the crystal's structure and ground state.", "At its size, the gap in r²SCAN+rVV10 is typically 20 to 40% too narrow, by our tests, and can be under half the real one."]}, "run_times": {"this_property": ["r²SCAN+rVV10 single point with band energies, 7 runs (2 atoms, 6×6×6 k-mesh): from 3 s (bands at 45 k-points) to 8 s (bands at 320 k-points) on 4 vCPUs, summing to 37 s.", "BoltzTraP2, band interpolation and Boltzmann transport (2 atoms, 4 bands, 483 irreducible k-points): 44 s on 4 vCPUs (AMD EPYC).", "Together these used 5.4 vCPU-minutes."]}}